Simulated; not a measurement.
{"formula": "YTiAs", "space_group": "I4/mmm", "property": "Bader charges", "method": {"name": "r²SCAN, with Bader's analysis of the density", "program": "our DFT code", "known_error": "In our tests on over 100 crystals, our DFT code's and VASP's mean charges of an element differed by 0.01 e in the median, and by about 0.3 e at most, in perchlorates, where our DFT code's match a calculation with all the electrons."}, "notes": ["A Bader charge is not an oxidation state: in a salt it's usually smaller, and in an alloy it also counts how the atoms share the space.", "Our own script averages the atoms' charges, and gives any maximum of the density on a bond between two like atoms of a non-metal or metalloid to those atoms.", "Electrons between the atoms, as in an electride, count as an atom's unless the density has a maximum there.", "The remaining notes are on the crystal's structure and ground state.", "r²SCAN can give a metal moments that are too large, or that the real one lacks, and can choose the wrong order."], "caution": "The crystal's structure or ground state is in some doubt; see the notes after the results.", "values": {"mean_charges_e": {"Y": 1.46, "Ti": 0.65, "As": -2.11}, "mean_basin_volumes_Å3": {"Y": 17.1, "Ti": 14.8, "As": 29.3}}, "structure": {"cell": {"a": 4.007, "c": 15.267}, "sites": [["Y", "4e", 0, 0, 0.1746], ["Ti", "4c", 0, 0.5, 0], ["As", "4e", 0, 0, 0.375]], "relaxed_in": "r²SCAN", "starting_structure": "a calculated one from the Alexandria database"}, "ground_state": {"method": "r²SCAN", "program": "our DFT code", "energy_above_hull_meV_per_atom": 88, "magnetic_order": "antiferromagnetic"}, "notes_on_the_results": {"notes": ["The remaining notes are on the crystal's structure and ground state.", "In its magnetic order, a distortion strains the crystal by up to 0.3%, which is averaged out in the structure that is given."]}, "run_times": {"this_property": ["Our DFT code, r²SCAN single point with Bader charges (12 atoms, 400 k-points, spin-polarised): 31 s on 16 vCPUs (AMD EPYC)."]}}